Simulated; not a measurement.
{"formula": "Nb2O3", "space_group": "C2/c", "property": "optical response and colour of a metal", "method": {"name": "r²SCAN", "program": "dft", "known_error": "In our tests on 21 metals, its reflectance near 633 nm missed the measured one by 4 percentage points in the median, but by 19 to 28 in copper, TiN and AuAl₂, and in an earlier test by 38 in VN."}, "notes": ["The spectrum is that of independent particles, without local fields or spin–orbit coupling. The free electrons' damping isn't calculated, but taken as 0.1 eV. The transitions between bands are smeared by 0.1 eV, and their lifetimes, which would smooth peaks and dips, are left out.", "A reflectance is a flat surface's at normal incidence, and the colour is that of its mirror reflection in daylight. They and ε are means over polarisations. The film is free-standing and has that mean ε, and the sunlight is AM1.5G. The sphere is far smaller than the wavelength, and a value for a range is a mean over photon energy.", "Correlation, which makes the electrons of a narrow d band heavier, is left out, so the real plasma energies are probably lower.", "The lowest plasmon is taken as the first energy at which ε₁ rises through zero with an ε₂ under 2, or under 5 if that zero is sharp. The strongest peak of energy loss can lie far higher. Over 8 eV ε₁ often grazes zero, so the plasmon can be many eV wide, and another zero could have counted. Its energy hasn't been tested against measurement."], "caution": "The crystal's structure or ground state is in some doubt; see the notes after the results.", "structure": {"cell": {"a": 9.343, "b": 5.236, "c": 5.179, "beta": 116.91}, "sites": [["Nb", "8f", 0.0833, 0.2096, 0.032], ["O", "4e", 0, 0.4497, 0.25], ["O", "8f", 0.1802, 0.1351, 0.74]], "relaxed_in": "r²SCAN", "starting_structure": "a calculated one from the Alexandria database"}, "values": {"unscreened_plasma_energy_of_free_electrons_eV": 1.94, "least_unscreened_plasma_energy_over_polarisations_eV": 1.35, "polarisation_of_plasmon_and_onset": "in the direction in which the crystal conducts best", "lowest_plasmon_eV": 14.16, "interband_onset_eV": null, "reflectance_percent": {"450 nm": 37, "550 nm": 37, "633 nm": 36, "650 nm": 35}, "permittivity_at_633_nm": {"ε1": 13, "ε2": 6.9}, "interband_ε2": {"0.5 eV": 12, "0.75 eV": 6.6, "1 eV": 4.3, "1.25 eV": 2.8, "1.5 eV": 2.5, "2 eV": 7.2, "3 eV": 9.5, "5 eV": 4.5}, "colour_CIELAB": {"L*": 67, "a*": 0, "b*": -1, "C*": 1}, "sunlight_absorbed_by_an_opaque_piece_percent": 66, "daylight_through_a_10_nm_film_percent": 40, "width_of_hyperbolic_range_eV": 0.0, "absorption_of_a_small_sphere_in_water_um2_per_um3": {"400 to 700 nm": 8.2, "700 to 1350 nm": 3.6}, "mean_interband_ε2_from_800_to_2500_nm": 4.9}, "ground_state": {"method": "r²SCAN", "program": "dft", "energy_above_hull_meV_per_atom": 39, "magnetic_order": "none"}, "notes_on_the_results": {"notes": ["The free electrons' plasma energy is 1.94 eV (2.7 along c, 1.5 perpendicular to the bc plane and 1.3 along b). The plasmon is given for light polarised in the direction in which the crystal conducts best. That polarisation's ε₁ first rises through zero at 1.02 eV, but with an ε₂ of 6.7 that is too damped to count as a plasmon. The lowest zero that is sharp, or has little loss, is the plasmon at 14.16 eV.", "Up to 8 eV, the mean ε₂ of the transitions between bands has a local peak of 11 at 3.7 eV. For light polarised in the direction in which the crystal conducts best, the ε₂ of the transitions between bands is already over 1 at 0.3 eV, the lowest energy that is looked at, so no onset is given. A clear window, in which it stays under 1 just above the plasmon, is looked for only where the plasmon lies under 5 eV.", "At 633 nm, depending on the polarisation, the reflectance runs from 33 to 41%, a contrast of 8 points.", "Between 0.5 and 5 eV, a small sphere of it in water absorbs with its most prominent peak at 4.84 eV, where its cross-section for each volume is 69 μm² per μm³ and ε is −2.0 + 5.8i for the polarisation that absorbs most. The sphere's plasmon needs ε₁ near −3.5 and a small ε₂.", "From 0.43 eV to 1.03 eV, ε₁ is negative for one polarisation and positive for another, and that is the widest of several such stretches. But to count as hyperbolic it has to be larger in size than ε₂ in both, and no such range is 0.05 eV wide. Within that stretch it comes nearest at 0.64 eV, where ε is −15 + 16i at 13° from c and 6.5 + 6.9i along b.", "The remaining notes are on the crystal's structure and ground state.", "The crystal lies 39 meV per atom above another structure of this formula, one built by analogy with a form of TiNb₃O₆, in space group R-3."]}, "run_times": {"this_property": ["r²SCAN single point with independent-particle optics (10 atoms, 576 k-points, 58 empty bands): 4.8 min on 16 vCPUs (AMD EPYC)."]}}